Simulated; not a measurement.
{"formula": "LuCo3B2", "space_group": "P6/mmm", "property": "relaxed structure and ground state", "method": {"name": "optB88-vdW", "program": "VASP 6.6.1", "in_general": "The crystal is relaxed with density functional theory in VASP, a plane-wave PAW code, using optB88-vdW, a nonlocal van der Waals functional, with spin. DFT starts from a learned potential's guess (PET-MAD or PET-OMat) where that lies near the starting structure, and from the starting structure too where the guess goes far. A few collinear magnetic orders are tried wherever a moment survives, and the relaxation keeps the starting symmetry unless such an order lowers it. All this is at 0 K, for perfectly ordered crystals, without zero-point energy, spin–orbit coupling or a Hubbard U. VASP gives the energies, forces and stresses, and our own optimiser moves the atoms and the cell, with the stress corrected for the finite cutoff."}, "values": {"volume_Å3_per_atom": 10.62, "density_g_per_cm3": 9.73, "formation_energy_eV_per_atom": -0.532, "band_gap_eV": 0.0, "magnetic_order": "none"}, "structure": {"cell": {"a": 4.938, "c": 3.017}, "sites": [["Lu", "1a", 0, 0, 0], ["Co", "3g", 0.5, 0, 0.5], ["B", "2c", "1/3", "2/3", 0]], "relaxed_in": "optB88-vdW", "starting_structure": "a measured one from the Crystallography Open Database", "before_relaxation": {"space_group": "P6/mmm", "cell": {"a": 4.959, "c": 3.035}, "sites": [["Lu", "1a", 0, 0, 0], ["Co", "3g", 0.5, 0, 0.5], ["B", "2c", "1/3", "2/3", 0]]}}, "measured": ["Measured at an unlisted temperature: a = 4.959 Å and c = 3.035 Å (Dopovidi Akademii Nauk Ukrains'koi RSR, Seriya A: Fiziko-Tekhnichni ta Matematichni Nauki, page 939, 1969; COD 1510620). The relaxed volume is 1.4% smaller."], "notes_on_the_results": {"notes": ["Relaxed LuCo₃B₂: space group P6/mmm, 6 atoms in the primitive cell, 10.62 Å³ per atom, 9.73 g/cm³", "Neighbours: Lu has 6 B at 2.85 Å, 12 Co at 2.89 Å and 2 Lu at 3.02 Å. Co has 4 B at 2.08 Å, 4 Co at 2.47 Å and 4 Lu at 2.89 Å. B has 6 Co at 2.08 Å and 3 Lu at 2.85 Å [BCo₆Lu₃ tricapped trigonal prism].", "Formation energy: −0.532 eV per atom, from hcp Lu (space group P6_3/mmc), ferromagnetic hcp Co (space group P6_3/mmc) and α-rhombohedral B (space group R-3m).", "Magnetism: no moments. No lower state came from starting with parallel or opposed spins.", "Band gap (optB88-vdW): none, so it is a metal. The density of states at the Fermi level, averaged over about 0.1 eV, is 0.50 per eV per atom."]}, "run_times": {"this_calculation": ["VASP, optB88-vdW single point, 14 runs: from 19 s (6 atoms, 539 k-points, light settings) to 3.4 min (12 atoms, 288 k-points, spin-polarised, light settings) on 16 vCPUs, summing to 17 min.", "The learned potential PET-OMat, finite-difference Hessian to precondition DFT's relaxation, 2 runs (6 atoms): 8 to 9 s each on 4 vCPUs (Intel Xeon).", "VASP, optB88-vdW relaxation, 2 runs (6 atoms, 4 steps): 2.1 min (360 k-points) and 2.9 min (832 k-points) on 16 vCPUs (Intel Xeon).", "VASP, optB88-vdW single point with band energies (6 atoms, 832 k-points, bands at 168 k-points): 78 s on 16 vCPUs (Intel Xeon).", "Together these used 6.3 vCPU-hours."]}}